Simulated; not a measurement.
{"formula": "Co4GaAl3", "space_group": "Pmmm", "property": "magnetic ordering temperature, exchange couplings and magnons", "method": {"name": "r²SCAN linear response, with a classical Monte Carlo", "program": "The DFT code and UppASD 6.0.2"}, "notes": ["The spins are turned slightly, with all the electrons free to relax, and the energy is mapped on E = −Σ J e·e over pairs of unit vectors, so a positive J favours parallel spins.", "The model leaves out anisotropy, which can hold a collinear order against a small gain.", "The Curie–Weiss temperature is much rougher than an ordering temperature, and can have the wrong sign where couplings compete.", "A coupling's neighbours are the number of such pairs that an atom of its first site has, on average.", "An element's sites are numbered as they come in the structure.", "The remaining notes are on the crystal's structure and ground state.", "r²SCAN can give a metal moments that are too large, or that the real one lacks, and can choose the wrong order."], "caution": "Some of these results are doubtful; see the notes after them.", "structure": {"cell": {"a": 2.899, "b": 3.974, "c": 7.951}, "sites": [["Co", "1a", 0, 0, 0], ["Co", "1c", 0, 0, 0.5], ["Co", "2r", 0, 0.5, 0.25], ["Ga", "1f", 0.5, 0.5, 0], ["Al", "1h", 0.5, 0.5, 0.5], ["Al", "2s", 0.5, 0, 0.2519]], "relaxed_in": "r²SCAN", "starting_structure": "a calculated one from the Alexandria database"}, "values": {"curie_temperature_K": null, "mean_field_temperature_K": null, "curie_weiss_temperature_K": -255, "model_keeps_the_order": false, "magnon_bandwidth_meV": null, "mean_spins_with_what_they_induce_μB": {"Co1": 0.51, "Co2": 0.42, "Co3": 0.46}, "chief_couplings": [{"pair": "Co1–Co3", "distance_Å": 2.81, "neighbours": 4, "spins": "opposed", "J_meV": 0.14}, {"pair": "Co1–Co3", "distance_Å": 4.04, "neighbours": 8, "spins": "opposed", "J_meV": -10.7}, {"pair": "Co2–Co3", "distance_Å": 2.81, "neighbours": 4, "spins": "opposed", "J_meV": 2.4}, {"pair": "Co2–Co3", "distance_Å": 4.04, "neighbours": 8, "spins": "opposed", "J_meV": -9.4}, {"pair": "Co1–Co1", "distance_Å": 2.9, "neighbours": 2, "spins": "parallel", "J_meV": -9.2}, {"pair": "Co1–Co1", "distance_Å": 3.97, "neighbours": 2, "spins": "parallel", "J_meV": -2.9}, {"pair": "Co1–Co1", "distance_Å": 5.8, "neighbours": 2, "spins": "parallel", "J_meV": 10.1}, {"pair": "Co2–Co2", "distance_Å": 2.9, "neighbours": 2, "spins": "parallel", "J_meV": -3.4}, {"pair": "Co3–Co3", "distance_Å": 2.9, "neighbours": 2, "spins": "parallel", "J_meV": -6.1}, {"pair": "Co3–Co3", "distance_Å": 5.8, "neighbours": 2, "spins": "parallel", "J_meV": 9.7}]}, "ground_state": {"method": "r²SCAN", "program": "dft", "energy_above_hull_meV_per_atom": 0, "magnetic_order": "ferrimagnetic", "kind_of_order_is_decided_in_this_method": false}, "notes_on_the_results": {"notes": ["In this calculation it is a metal.", "All of one atom's couplings add up to: Co1 +63.1, Co2 +58.1, Co3 +60.9 meV. In such a sum each counts as positive where it favours this order. The model fades them out between 12 and 24 Å, and each sum is of the faded ones, though the chief couplings are given whole. Couplings that aren't listed change these sums markedly. In the model, parallel spins lie 63 meV per spin above this order, with the structure held.", "Cooled in UppASD, the model ends in another collinear order, 81 meV per spin below this order. That gain is 72.7% of the cooled state's energy. In that state the Co3–Co3 pairs at 6.32 Å that are parallel in this order have a mean cosine of −1.00, and the Co1–Co2 pairs at 6.32 Å that are parallel in this order have a mean cosine of −1.00.", "In a classical Monte Carlo (UppASD) the cooled state orders at 821 K, against 864 K in mean field. Since that state isn't the collinear order that was calculated, neither of its temperatures is given as a value. Couplings from small turns may not hold so far from the calculated order, so they suggest only that turning some spins would lower it. Moments this small change their size as they turn, which the model leaves out, so the temperatures may be wrong by a factor of two or more.", "The response is on a k-mesh of 1,000 points, with a smearing of 0.1 eV.", "A metal's distant couplings converge slowly. In our test on 142 metals of up to 16 atoms, by the force theorem, a k-mesh 1.5 times as fine, with the couplings faded out by 36 Å, changed the mean-field temperature by a median 1%. It changed those stiffnesses and magnon speeds that we would give as values by a median 3%, and one in ten by over 14%, and it reversed the order's stability against small turns in 9 of the metals."]}, "run_times": {"this_property": ["r²SCAN single point (8 atoms, 180 k-points, spin-polarised, light settings): 10 s on 4 vCPUs (AMD EPYC).", "r²SCAN single point with exchange couplings (8 atoms, 1,000 k-points, spin-polarised): 5.9 min on 8 vCPUs (Intel Xeon).", "UppASD, classical Heisenberg Monte Carlo temperature scan with the model's ground state (4 spins and 5,040 couplings per cell, supercells of some thousands of spins): 12 min on 4 vCPUs (AMD EPYC).", "Together these used 94 vCPU-minutes."]}}